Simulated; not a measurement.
{"formula": "Ca3Mn2O8", "space_group": "R-3m", "property": "dielectric response", "method": {"name": "r²SCAN+U (U = 1.7 eV on Mn) finite displacements for the vibrations and the Born charges, by forces and Berry phases, and HSE06 perturbation theory for the electronic permittivity, at 0 K, in its magnetic order and averaged over that order's domains", "program": "dft", "known_error": "In our tests of this method on magnetic insulators in which HSE06 gave a value, most of them with a U, the electronic permittivity was typically 5% from the measured one (12 crystals, whose mean errors reached 10%), and the static one typically 7% (15, many measured at room temperature, whose mean errors reached 21%)."}, "notes": ["Perturbation theory here doesn't take r²SCAN with spin, so the electronic permittivity is HSE06's, on the same structure.", "The indices and the reflectance, at normal incidence, hold well below the gap and above the vibrations, and the polarisability is by Clausius and Mossotti's relation. A single permittivity is a mean over directions, and the single index and the reflectance follow from the mean electronic permittivity. The principal indices are listed lowest first, and the birefringence is their spread.", "Tensors have x along a and y in the plane of a and b, and a Born tensor is that of the atom at its site's listed position, with a row for each direction of the field. An element's sites are numbered in the structure's order.", "The listed frequencies are harmonic, at Γ and transverse, with each degenerate set given once, and a negative one is imaginary. Stability away from Γ wasn't calculated.", "The remaining notes are on the crystal's structure and ground state.", "In our tests on oxides, the gap in r²SCAN with a U missed measured ones by 0.5 eV on average, and was about as often too wide as too narrow.", "r²SCAN+U can choose the wrong magnetic order, or give one to a crystal that really has none."], "values": {"static_permittivity": null, "electronic_permittivity": 3.89, "ionic_permittivity": null, "refractive_index": 1.97, "principal_refractive_indices": [1.961, 1.977, 1.977], "birefringence": 0.016, "reflectance_below_the_gap": 0.107, "electronic_polarisability_Å3_per_formula_unit": 18.8, "static_permittivity_tensor": null, "electronic_permittivity_tensor": [[3.91, 0, 0], [0, 3.91, 0], [0, 0, 3.85]], "born_charges_e": [{"site": "Ca1", "mean": 2.58, "tensor": [[2.89, 0, 0], [0, 2.89, 0], [0, 0, 1.94]]}, {"site": "Ca2", "mean": 2.99, "tensor": [[2.64, 0, 0], [0, 2.64, 0], [0, 0, 3.69]]}, {"site": "Mn", "mean": 3.43, "tensor": [[3.39, 0, 0], [0, 3.39, 0], [0, 0, 3.5]]}, {"site": "O1", "mean": -1.76, "tensor": [[-1.05, 0, 0], [0, -1.05, 0], [0, 0, -3.19]]}, {"site": "O2", "mean": -1.98, "tensor": [[-2.58, 0.75, 0.51], [0.75, -1.71, -0.3], [0.49, -0.28, -1.66]]}], "infrared_active_frequencies_cm-1": [-68, 33, 209, 222, 280, 314, 328, 375, 779, 831, 903], "permittivity_that_each_adds": null, "other_optical_frequencies_cm-1": [-120, 24, 107, 152, 170, 187, 279, 315, 353, 430, 768, 848, 873], "highest_polar_longitudinal_frequency_cm-1": 979}, "structure": {"cell": {"a": 5.417, "c": 18.998}, "sites": [["Ca", "3a", 0, 0, 0], ["Ca", "6c", 0, 0, 0.2001], ["Mn", "6c", 0, 0, 0.4047], ["O", "6c", 0, 0, 0.3173], ["O", "18h", 0.1635, 0.8365, 0.1011]], "relaxed_in": "r²SCAN+U (U = 1.7 eV on Mn)", "starting_structure": "a guess, made by putting other elements into another crystal's structure, and relaxing or resizing it with learned potentials"}, "ground_state": {"method": "r²SCAN+U", "program": "dft", "energy_above_hull_meV_per_atom": 102, "magnetic_order": "antiferromagnetic"}, "notes_on_the_results": {"notes": ["The static permittivity is too unsure to count as a result. A vibration at Γ is imaginary, at 120i cm⁻¹, so in r²SCAN+U the crystal would distort, unless zero-point motion or heat holds it. The ions' response holds only at a minimum. Moving the atoms along the vibration at 120i cm⁻¹ would lower the space group to R-3. From the electrons and the real vibrations alone, the static permittivity would be 90.2 in the plane of a and b and 11.1 along c, with a mean of 63.8. That leaves out a polar vibration that came out imaginary or at zero, so a real crystal's value may be far higher for a field along that vibration's dipole.", "The lowest optical vibration's kinetic energy is 100% O, and the highest one's 88% O and 11% Mn.", "By site, the lowest vibration's kinetic energy is 100% O2.", "The structure's symmetry forbids piezoelectricity.", "For comparison, the crystal was relaxed again and calculated wholly in PBEsol, with a U of 3.9 eV on Mn. Its volume there is 0.6% smaller, and its space group is C2/m. Its gap on the k-mesh is then 1.71 eV. That gives a mean electronic permittivity of 4.68 and no firm static one, with the lowest vibration at 89i cm⁻¹. That relaxation, and any run in PBEsol with phonons or Berry phases, count in this record's times, but not in its values."]}, "run_times": {"this_property": ["r²SCAN+U finite-difference Γ-point phonons with their ground state (26 atoms, 50 k-points, spin-polarised): 5.5 min on 16 vCPUs (AMD EPYC).", "r²SCAN+U single point with Berry-phase polarisation, 25 runs (26 atoms, 108 k-points, spin-polarised): 12 to 97 s each on 16 vCPUs, summing to 18 min.", "HSE06 single point (26 atoms, 16 k-points, spin-polarised): 3.4 min on 16 vCPUs (AMD EPYC).", "HSE06 DFPT permittivity and Born charges with their ground state (26 atoms, 16 k-points, further k-points of its own for the field's response, spin-polarised): 4.5 min on 32 vCPUs (Intel Xeon).", "PBEsol+U single point, 2 runs (26 atoms, 30 k-points, spin-polarised): 10 to 11 s each on 4 vCPUs (AMD EPYC).", "PBEsol+U single point (26 atoms, 120 k-points, spin-polarised): 9 s on 16 vCPUs (AMD EPYC).", "PBEsol+U search for the lowest filling of the orbitals (26 atoms, 9 k-points, spin-polarised, light settings): 5 s on 4 vCPUs (AMD EPYC).", "PBEsol+U relaxation (26 atoms, 30 k-points, spin-polarised, 10 steps): 11 s on 16 vCPUs (AMD EPYC).", "PBEsol+U single point with band energies, 2 runs (26 atoms, 120 k-points, spin-polarised): 21 s (bands at 23 k-points) and 28 s (bands at 79 k-points) on 16 vCPUs.", "PBEsol+U DFPT Γ-point phonons, permittivity and Born charges with their ground state (26 atoms, 50 k-points, further k-points of its own for the field's response, spin-polarised): 97 s on 16 vCPUs (AMD EPYC).", "Together these used 10 vCPU-hours."]}}